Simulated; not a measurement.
{"formula": "CsTl2ZnBr5", "space_group": "I4/mcm", "property": "Bader charges", "method": {"name": "r²SCAN+rVV10, with Bader's analysis of the density", "program": "our DFT code", "known_error": "In our tests on over 100 crystals, our DFT code's and VASP's mean charges of an element differed by 0.01 e in the median, and by about 0.3 e at most, in perchlorates, where our DFT code's match a calculation with all the electrons."}, "notes": ["Sites are numbered by element in the order of the structure's list, and are given only where an element's atoms differ by 0.05 e or more.", "A Bader charge is not an oxidation state: in a salt it's usually smaller, and in an alloy it also counts how the atoms share the space.", "Our own script averages the atoms' charges, and gives any maximum of the density on a bond between two like atoms of a non-metal or metalloid to those atoms.", "The values leave out spin–orbit coupling.", "The remaining notes are on the crystal's structure and ground state.", "Without spin–orbit coupling, the gap in r²SCAN+rVV10 of a halide of Tl or Pb is typically about 10% too narrow.", "With spin–orbit coupling a gap in r²SCAN+rVV10 is usually too narrow, so it needn't be nearer the real one than the gap without."], "values": {"mean_charges_e": {"Cs": 0.84, "Tl": 0.7, "Zn": 1.01, "Br": -0.65}, "charges_of_unlike_sites_e": {"Br1": -0.72, "Br2": -0.63}, "mean_basin_volumes_Å3": {"Cs": 36.4, "Tl": 30.6, "Zn": 13.5, "Br": 36.6}}, "structure": {"cell": {"a": 8.871, "c": 14.949}, "sites": [["Cs", "4a", 0, 0, 0.25], ["Tl", "8h", 0.1567, 0.6567, 0], ["Zn", "4b", 0, 0.5, 0.25], ["Br", "4c", 0, 0, 0], ["Br", "16l", 0.1496, 0.6496, 0.3507]], "relaxed_in": "r²SCAN+rVV10", "starting_structure": "a calculated one from the Alexandria database"}, "ground_state": {"method": "r²SCAN+rVV10", "program": "our DFT code", "energy_above_hull_meV_per_atom": 0, "magnetic_order": "none"}, "run_times": {"this_property": ["Our DFT code, r²SCAN+rVV10 single point with Bader charges (18 atoms, 75 k-points): 71 s on 4 vCPUs (Intel Xeon)."]}}